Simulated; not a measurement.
{"material": "amorphous Ba₀.₆Al₀.₄O₀.₇₃N₀.₃₁ on GaN", "family": "amorphous insulators on GaN and silicon carbide", "design": {"channel": "GaN", "host": "Ba", "guest": "Al", "share": 0.4, "nitrogen": 0.3}, "what": "one cell of amorphous Ba₀.₆Al₀.₄O₀.₇₃N₀.₃₁", "formula": "Al20Ba30N16O36", "method": "Quenched from the melt with the learned potential PET-MAD, which also gave the vibrations, and relaxed with its cell in r²SCAN (our DFT code). The gap with vibrations is from one snapshot, so its difference from the gap at rest is noisy. A gap is at Γ. It passes over one filled level for every 20 anions, and up to as many empty ones that are spread over fewer than ten atoms. The optical permittivity is from r²SCAN in VASP.", "check_against_measurements": {"summary": "Barriers for holes were compared with 18 photoemission values from three groups, mostly of simple oxides on GaN. A change of insulator within one group's values was 0.63 eV off, against 1.03 eV for predicting no change, but among the metal oxides alone it was hardly better than predicting no change. Barriers for electrons failed the same check (1.6 eV off, no better than no change), and oxynitrides, the interface's own dipole and the other properties are unchecked.", "properties": {"barrier for holes": {"bar": "missed, with an error in a change of 0.63 eV, where 0.5 was allowed and predicting no change gives 1.03", "least_change_taken_as_resolved": "0.65 eV"}}, "failed": {"barrier for electrons": "an error in a change of 1.63 eV, against a bar of 0.50 and 1.60 for predicting no change"}}, "known_limit": "Against 12 measured cases on GaN and SiC, ten of this method's conduction edges were within about 0.8 eV, as often high as low. MgO's was about 3 eV too low, and that of an oxide of Al and Ti 1.5 eV too high. So a change in the barrier for electrons between insulators was no better than predicting none.", "caveats": ["By our own rule, a cell is partly crystallised if its cations' strongest Bragg peak is over half a perfect crystal's. Glassy ones have 0.15 to 0.4 of it, and some lie between.", "The hybrid's gaps of these glasses can miss those of real films by about 2 eV either way. Silica's is 9.9 eV against a measured 8.9 (Afanas'ev and Stesmans, 2000), and MgO's barriers on GaN are 2.3 eV for holes and 0.1 for electrons, against a measured 1.2 and 2.8 (Supardan and colleagues, 2019)."], "quench_ps": 13.8, "partly_crystallised": false, "gap_ev": {"r2scan": 1.261, "hse06": 1.824, "dielectric_dependent_pbe0": 2.672, "dielectric_dependent_pbe0_with_vibrations": 2.688}, "cations": {"Al": {"anions_around": 3.9, "median_bond_angstrom": 1.815}, "Ba": {"anions_around": 4.9, "median_bond_angstrom": 2.702}}, "largest_force_left_ev_angstrom": 0.043, "structure_from_learned_potential": {"lattice_angstrom": [[12.906, 0.0, 0.0], [0.0, 12.906, 0.0], [0.0, 0.0, 12.906]], "sites_fractional": [["Ba", 0.2929, 0.5715, 0.2681], ["Ba", 0.0821, 0.074, 0.0112], ["Ba", 0.5823, 0.2106, 0.7355], ["N", 0.754, 0.6331, 0.7021], ["Ba", 0.6506, 0.1867, 0.2576], ["Ba", 0.6314, 0.4308, 0.0652], ["N", 0.5169, 0.7361, 0.7965], ["O", 0.1627, 0.6259, 0.9768], ["N", 0.8912, 0.8226, 0.1287], ["Ba", 0.8174, 0.2807, 0.5737], ["Al", 0.5837, 0.9532, 0.5374], ["Al", 0.2981, 0.9054, 0.9178], ["O", 0.4702, 0.271, 0.5774], ["O", 0.4296, 0.9393, 0.8708], ["Al", 0.8765, 0.2067, 0.1333], ["O", 0.4822, 0.3658, 0.8128], ["O", 0.9933, 0.201, 0.5205], ["Al", 0.2653, 0.6818, 0.0531], ["Ba", 0.0237, 0.1047, 0.3328], ["O", 0.963, 0.4169, 0.5171], ["O", 0.0799, 0.979, 0.1715], ["O", 0.7357, 0.5098, 0.4966], ["Ba", 0.1491, 0.7025, 0.7858], ["Ba", 0.4044, 0.6783, 0.627], ["Al", 0.4482, 0.0597, 0.3211], ["O", 0.6117, 0.2284, 0.0748], ["Al", 0.5714, 0.908, 0.284], ["Al", 0.8324, 0.7965, 0.266], ["O", 0.1318, 0.0086, 0.4658], ["N", 0.5282, 0.9749, 0.4077], ["O", 0.7124, 0.9362, 0.5745], ["O", 0.4717, 0.1823, 0.3842], ["N", 0.3187, 0.097, 0.5434], ["N", 0.5522, 0.5591, 0.6336], ["Ba", 0.1592, 0.4355, 0.01], ["Al", 0.4392, 0.8564, 0.4329], ["O", 0.6333, 0.5782, 0.222], ["Al", 0.6091, 0.6324, 0.7558], ["Al", 0.2686, 0.0021, 0.4488], ["Ba", 0.6349, 0.935, 0.7887], ["Ba", 0.838, 0.464, 0.8362], ["Ba", 0.8504, 0.8168, 0.6832], ["Al", 0.9029, 0.4329, 0.0873], ["N", 0.8172, 0.5467, 0.0827], ["O", 0.2603, 0.0061, 0.0027], ["Ba", 0.8531, 0.4194, 0.3399], ["Ba", 0.1391, 0.1274, 0.6205], ["Al", 0.6926, 0.5192, 0.6279], ["Ba", 0.0151, 0.6572, 0.1271], ["N", 0.8358, 0.6566, 0.307], ["N", 0.9361, 0.883, 0.3367], ["O", 0.3574, 0.5768, 0.085], ["O", 0.9707, 0.4127, 0.9711], ["O", 0.7976, 0.87, 0.86], ["N", 0.3465, 0.782, 0.9834], ["O", 0.0597, 0.3096, 0.3485], ["O", 0.6915, 0.3223, 0.8984], ["O", 0.8253, 0.3334, 0.1476], ["N", 0.3039, 0.8639, 0.4628], ["N", 0.2106, 0.7109, 0.1846], ["O", 0.3083, 0.0557, 0.3236], ["O", 0.5849, 0.8291, 0.9928], ["Ba", 0.468, 0.086, 0.0187], ["Al", 0.6988, 0.2038, 0.9706], ["Ba", 0.3381, 0.3894, 0.6662], ["Ba", 0.9145, 0.6038, 0.5253], ["N", 0.6962, 0.3887, 0.6943], ["Ba", 0.2759, 0.9053, 0.1854], ["Ba", 0.5707, 0.3941, 0.4684], ["Ba", 0.5104, 0.7165, 0.1368], ["O", 0.0161, 0.2244, 0.1466], ["Ba", 0.2776, 0.2572, 0.3678], ["Ba", 0.7444, 0.7058, 0.9461], ["O", 0.2208, 0.8902, 0.8065], ["O", 0.4849, 0.7903, 0.3191], ["O", 0.0097, 0.4472, 0.1779], ["O", 0.6406, 0.1001, 0.9012], ["O", 0.0238, 0.7357, 0.6211], ["O", 0.2839, 0.5645, 0.7399], ["O", 0.7213, 0.289, 0.4094], ["Al", 0.9808, 0.901, 0.2038], ["Al", 0.4738, 0.8094, 0.9103], ["O", 0.5316, 0.061, 0.6066], ["N", 0.505, 0.0067, 0.2], ["Ba", 0.6502, 0.6849, 0.4162], ["N", 0.7026, 0.8586, 0.2776], ["Al", 0.0754, 0.3323, 0.215], ["O", 0.8235, 0.1591, 0.016], ["Al", 0.4494, 0.1466, 0.5248], ["Al", 0.6121, 0.4153, 0.8128], ["Ba", 0.4133, 0.5555, 0.888], ["Al", 0.0537, 0.321, 0.487], ["N", 0.6244, 0.542, 0.8773], ["O", 0.1805, 0.319, 0.5359], ["O", 0.8393, 0.119, 0.232], ["O", 0.207, 0.3485, 0.1905], ["Al", 0.7653, 0.6013, 0.1999], ["Ba", 0.7902, 0.9973, 0.3989], ["O", 0.513, 0.8335, 0.5505], ["Ba", 0.0997, 0.8154, 0.4547], ["Ba", 0.7497, 0.9568, 0.0576], ["Ba", 0.3632, 0.9405, 0.6736]]}, "structure_after_r2scan": {"lattice_angstrom": [[12.67, -0.057, -0.128], [-0.057, 13.096, 0.226], [-0.128, 0.226, 12.972]], "sites_fractional": [["Ba", 0.2811, 0.5439, 0.2537], ["Ba", 0.079, 0.0645, 0.0144], ["Ba", 0.5791, 0.2121, 0.735], ["N", 0.7481, 0.6282, 0.6831], ["Ba", 0.6592, 0.1773, 0.2531], ["Ba", 0.6354, 0.4245, 0.0631], ["N", 0.5261, 0.7343, 0.8016], ["O", 0.1475, 0.6323, 0.9754], ["N", 0.8906, 0.8262, 0.1354], ["Ba", 0.8154, 0.2844, 0.5691], ["Al", 0.5903, 0.9601, 0.5388], ["Al", 0.2986, 0.9017, 0.9177], ["O", 0.4723, 0.2748, 0.5656], ["O", 0.4339, 0.934, 0.8741], ["Al", 0.885, 0.2078, 0.1291], ["O", 0.481, 0.3649, 0.8134], ["O", 0.9937, 0.2036, 0.5171], ["Al", 0.2586, 0.6786, 0.0482], ["Ba", 0.035, 0.107, 0.3303], ["O", 0.9648, 0.4168, 0.5068], ["O", 0.0849, 0.9767, 0.18], ["O", 0.7223, 0.5023, 0.4922], ["Ba", 0.1488, 0.7091, 0.7882], ["Ba", 0.3986, 0.6905, 0.6341], ["Al", 0.4469, 0.062, 0.3203], ["O", 0.615, 0.2217, 0.0722], ["Al", 0.5697, 0.9108, 0.2873], ["Al", 0.8295, 0.796, 0.2713], ["O", 0.1296, 0.0085, 0.4754], ["N", 0.533, 0.9789, 0.4081], ["O", 0.7213, 0.943, 0.577], ["O", 0.4757, 0.1821, 0.3795], ["N", 0.3213, 0.1013, 0.541], ["N", 0.538, 0.5622, 0.6321], ["Ba", 0.158, 0.4439, 0.9965], ["Al", 0.4418, 0.8635, 0.4401], ["O", 0.6168, 0.571, 0.2306], ["Al", 0.6123, 0.6306, 0.7514], ["Al", 0.2675, 0.0052, 0.4529], ["Ba", 0.6399, 0.9379, 0.7905], ["Ba", 0.8388, 0.4739, 0.8205], ["Ba", 0.8467, 0.8091, 0.6833], ["Al", 0.9003, 0.4387, 0.0875], ["N", 0.8088, 0.5451, 0.1029], ["O", 0.2604, 0.9964, 0.0038], ["Ba", 0.8582, 0.4193, 0.331], ["Ba", 0.1419, 0.1312, 0.6222], ["Al", 0.6766, 0.5119, 0.6209], ["Ba", 0.0085, 0.6606, 0.1267], ["N", 0.824, 0.6586, 0.3151], ["N", 0.9391, 0.8754, 0.3434], ["O", 0.3433, 0.5666, 0.0744], ["O", 0.9631, 0.4336, 0.9692], ["O", 0.7972, 0.8601, 0.8604], ["N", 0.3435, 0.7738, 0.9762], ["O", 0.0673, 0.3111, 0.3437], ["O", 0.694, 0.3212, 0.8993], ["O", 0.8293, 0.3303, 0.142], ["N", 0.3059, 0.8702, 0.4734], ["N", 0.2157, 0.7037, 0.1821], ["O", 0.3048, 0.0559, 0.3263], ["O", 0.5812, 0.8159, 0.0058], ["Ba", 0.4675, 0.0824, 0.0172], ["Al", 0.7029, 0.2018, 0.9693], ["Ba", 0.3562, 0.4084, 0.6576], ["Ba", 0.906, 0.6003, 0.5233], ["N", 0.6918, 0.3865, 0.6927], ["Ba", 0.2781, 0.8986, 0.1925], ["Ba", 0.5697, 0.3872, 0.4373], ["Ba", 0.4928, 0.7127, 0.1507], ["O", 0.027, 0.229, 0.1412], ["Ba", 0.2835, 0.2607, 0.3758], ["Ba", 0.7368, 0.7035, 0.9558], ["O", 0.2196, 0.8976, 0.8048], ["O", 0.4824, 0.7976, 0.3284], ["O", 0.0126, 0.4491, 0.1753], ["O", 0.6439, 0.1, 0.9009], ["O", 0.0185, 0.7291, 0.6262], ["O", 0.2816, 0.5682, 0.7463], ["O", 0.7239, 0.2881, 0.3982], ["Al", 0.9815, 0.8972, 0.2127], ["Al", 0.4759, 0.8036, 0.9123], ["O", 0.5394, 0.0666, 0.6035], ["N", 0.5004, 0.0081, 0.2012], ["Ba", 0.6436, 0.6886, 0.43], ["N", 0.7023, 0.865, 0.2787], ["Al", 0.0822, 0.3364, 0.21], ["O", 0.8312, 0.1583, 0.0144], ["Al", 0.4545, 0.1503, 0.5213], ["Al", 0.6147, 0.4107, 0.8136], ["Ba", 0.4181, 0.5557, 0.8895], ["Al", 0.0562, 0.3219, 0.4818], ["N", 0.6333, 0.5366, 0.8702], ["O", 0.1849, 0.3201, 0.5346], ["O", 0.8518, 0.1181, 0.2293], ["O", 0.2148, 0.3622, 0.1878], ["Al", 0.7505, 0.6002, 0.2125], ["Ba", 0.8015, 0.9956, 0.402], ["O", 0.5194, 0.8412, 0.5579], ["Ba", 0.1012, 0.8151, 0.4656], ["Ba", 0.7436, 0.9542, 0.0688], ["Ba", 0.3652, 0.9467, 0.6751]]}, "run_times": ["r²SCAN and HSE06 on the channel's crystal in our DFT code (4 atoms): 11 s on 16 vCPUs (Intel Xeon).", "melt, quench and vibrations of the glass with PET-MAD, 6 runs (102 atoms): 1,482 to 1,594 s each on 4 vCPUs (AMD EPYC).", "r²SCAN relaxation of the glass in our DFT code, 6 runs (102 atoms): 341 to 949 s each on 16 vCPUs (Intel Xeon).", "levels of the glass in our DFT code, once with HSE06 and twice with dielectric-dependent PBE0, 6 runs (102 atoms): 366 to 526 s each on 16 vCPUs (Intel Xeon).", "melt and quench of the insulator on the channel with PET-MAD, 10 runs (288 atoms): 949 to 1,962 s each on 16 vCPUs (AMD EPYC, Intel Xeon).", "r²SCAN relaxation of the stack in our DFT code, 10 runs (378 atoms): 636 to 1,596 s each on 16 vCPUs (Intel Xeon)."]}